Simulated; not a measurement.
{"material": "amorphous SiO₂/largely crystalline HfO₂ with an oxide layer of 50% Al and 50% Sn", "family": "dipole layers between amorphous silica and largely crystalline hafnia", "design": {"dopant": "Al", "codopant": "Sn", "share": 50}, "added_cations_1e14_per_cm2": {"Al": 3.63, "Sn": 3.63}, "method": "Learned potentials made this structure. NEP89 quenched the two films, and PET-MAD relaxed them, and then, with every mass set to 25 u, melted the middle of the stack at 5000 K, held it at 3200 K for 4.5 ps, cooled it to 1400 K in 9 ps and then to 100 K, and relaxed it. r²SCAN at 500 eV (PAW, Γ point, dipole correction) then relaxed it for up to 12 steps, towards 0.12 eV/Å. Atoms tagged 0 stayed where the potentials put them, and those tagged 2 moved as one body. The undoped stacks' and crystalline oxides' values were calculated beforehand in the DFT code, with the same PAW files. A threshold shift is the vacuum step of a blank, which is the same stack with a layer of HfO₂, less this stack's.", "check_against_measurements": "This method missed its check: for six elements, differences between mean shifts were 0.32 V off, where 0.25 was allowed and predicting no change gives 0.44. That supports a large change's direction, and not its size. The other quantities are unchecked. Measured with Al alone, in other stacks: +40 mV for each 10¹⁴/cm² (Suarez-Segovia et al., IEEE Electron Device Letters), and +0.12 V for 0.56 nm of its oxide (Zheng et al., IEEE Transactions on Electron Devices, 2022). No measured shift was compared for Sn.", "limits": "There is no silicon channel, gate metal or fixed charge, and the layer was put at the interface by hand. The potentials have no explicit long-range electrostatics. PET-MAD's energies favour large dipoles more than r²SCAN's do, so it probably exaggerates differences between layers. The slab's free faces can set its gap. The melt's height is fixed by an assumed volume for each oxide, which the added thickness mostly repeats.", "note": "This is one small glass. Its step scatters from glass to glass by 0.6 to 1.2 V, depending on the layer, so only the mean of many is a prediction. A state's shares are as the DFT code divides it among the atoms, and another division would give other shares.", "zero_of_the_shifts": "The blank only adds HfO₂ to HfO₂, which should shift nothing, yet its vacuum step lies 0.26 ± 0.05 V from that of the stack with no layer, for an unknown cause. So the zero of these shifts is unsure by about that much, and those from the blank were mostly more negative than the measured ones.", "threshold_shift_of_all_cells_V": {"mean": 0.034, "standard_error": 0.079, "cells": 118, "mean_from_the_stack_with_no_layer": 0.298}, "r2SCAN": {"vacuum_step_hafnia_less_silica_eV": -0.841, "slab_gap_eV": 3.399, "highest_filled_state_shares": {"O": 0.95, "Si": 0.0, "Hf": 0.05, "Sn": 0.0, "Al": 0.0}, "lowest_empty_state_shares": {"O": 0.59, "Si": 0.02, "Hf": 0.08, "Sn": 0.27, "Al": 0.03}, "threshold_shift_V": -0.33, "largest_force_left_eV_per_angstrom": 0.046, "dopants": {"Al": {"effective_coordination_number": 4.34, "oxygen_bond_angstrom": 1.811, "share_of_its_oxygens_on_Si": 0.17, "share_of_its_oxygens_on_Hf": 0.72}, "Sn": {"effective_coordination_number": 5.29, "oxygen_bond_angstrom": 2.043, "share_of_its_oxygens_on_Si": 0.21, "share_of_its_oxygens_on_Hf": 0.74}}, "Si_O_Si_bridges": 46, "oxygens_on_one_Si": 5, "O_O_bonds": 0}, "structure_from_the_learned_potentials": {"cell_angstrom": [10.5, 10.5, 29.0], "elements": "O O O O O Si Si O O O O O O O Si O O Si O O O Si Si Si Si O O Si O O O Si O Si O O O O O O O Si O O O Si O Si O O Si Si O O Si O Si O O Si Si O O O Si O Si O O Si O Si Hf Hf Hf Hf Hf O O O O Hf O O Hf O Hf Hf Hf O O O O Hf O Hf O O O O O O O O O O O O O O O Hf Hf O Hf O Hf O O O Hf O Hf O O O O Hf O Hf O Hf Hf Hf O O O O O O O O O Hf Sn Al O O O O Sn Al Al Sn O O O O O Al O O O Sn O O", "tags": "1110111100111110000111101000101100000110110110000100000100101100011000012121212121222121221112221112222122112112122122121111221111112122122122111111111111111111111111", "positions_angstrom": [[4.7, 7.145, 11.727], [2.028, 8.043, 10.724], [2.233, 4.456, 10.069], [6.349, 4.383, 5.818], [7.047, 9.01, 9.333], [3.534, 7.445, 12.811], [3.399, 3.575, 10.791], [4.734, 4.466, 10.971], [3.03, 7.819, 6.17], [0.044, 4.913, 8.549], [10.367, 0.346, 9.935], [7.876, 3.234, 12.198], [8.455, 10.152, 11.568], [6.806, 5.355, 11.757], [2.01, 9.424, 11.7], [4.617, 9.996, 6.339], [5.6, 1.878, 5.824], [1.66, 4.864, 8.605], [2.139, 3.711, 7.573], [2.22, 6.385, 12.861], [7.268, 7.812, 11.612], [6.231, 3.801, 11.496], [2.469, 9.005, 9.443], [7.954, 4.515, 6.082], [6.144, 6.691, 11.116], [3.749, 8.804, 8.519], [10.024, 2.492, 7.504], [2.183, 3.877, 5.952], [6.395, 2.798, 10.175], [4.959, 3.397, 7.898], [3.052, 9.004, 12.844], [9.388, 3.238, 11.514], [3.728, 3.622, 5.522], [8.817, 10.15, 6.219], [9.662, 0.844, 5.487], [1.021, 2.878, 5.356], [1.15, 9.013, 8.517], [5.634, 3.121, 12.942], [6.245, 6.61, 9.485], [2.187, 6.271, 8.01], [10.331, 4.441, 11.924], [4.065, 3.05, 13.575], [5.723, 0.973, 8.297], [9.453, 8.423, 9.941], [2.615, 10.309, 10.452], [6.803, 7.678, 8.369], [1.872, 5.429, 5.543], [10.202, 9.527, 9.001], [5.679, 7.827, 7.2], [3.933, 1.709, 14.432], [5.149, 3.364, 6.27], [10.038, 2.383, 5.876], [9.385, 9.998, 7.72], [8.171, 4.303, 7.698], [5.798, 0.552, 6.715], [3.847, 2.276, 9.907], [9.48, 3.697, 8.446], [8.848, 3.365, 5.336], [0.602, 9.952, 12.281], [4.233, 8.568, 7.005], [8.037, 8.873, 10.642], [9.171, 3.154, 9.917], [7.244, 10.468, 6.335], [8.555, 5.945, 5.566], [9.135, 7.288, 6.285], [3.009, 3.118, 12.321], [5.262, 2.333, 9.089], [8.223, 7.359, 7.644], [0.26, 7.228, 6.463], [1.817, 6.752, 6.498], [8.934, 8.699, 5.484], [9.956, 0.33, 11.504], [0.948, 1.28, 23.228], [5.253, 4.869, 19.61], [3.542, 3.03, 22.143], [10.361, 8.187, 19.64], [8.79, 6.53, 22.119], [3.745, 2.957, 19.929], [2.426, 4.779, 21.847], [8.983, 6.659, 19.976], [7.671, 4.781, 21.835], [2.607, 2.43, 18.47], [4.913, 3.034, 23.616], [7.355, 10.024, 23.653], [6.207, 1.278, 23.239], [10.117, 10.248, 15.843], [3.543, 6.532, 22.14], [7.543, 2.98, 14.306], [8.788, 10.03, 22.118], [2.099, 3.028, 23.664], [3.832, 0.746, 17.846], [0.83, 5.273, 17.425], [0.884, 3.182, 19.216], [6.207, 4.78, 23.236], [10.157, 3.03, 23.594], [0.952, 4.777, 23.229], [1.31, 8.693, 18.259], [6.508, 9.82, 19.566], [3.797, 5.855, 16.621], [4.952, 1.286, 21.657], [4.953, 8.28, 21.656], [7.356, 6.53, 23.65], [2.098, 6.53, 23.656], [3.662, 10.164, 20.031], [7.672, 8.279, 21.832], [10.199, 1.283, 21.638], [8.853, 4.601, 17.795], [8.993, 1.556, 17.788], [10.2, 8.284, 21.64], [8.96, 3.08, 19.931], [3.685, 8.42, 17.656], [6.209, 8.277, 23.234], [7.48, 3.05, 18.285], [7.355, 3.031, 23.652], [0.951, 8.281, 23.227], [3.6, 5.956, 19.465], [3.54, 10.033, 22.139], [4.911, 10.033, 23.611], [6.346, 6.432, 19.875], [2.097, 10.03, 23.66], [5.144, 8.125, 16.004], [9.152, 8.312, 18.04], [5.341, 0.872, 19.549], [9.437, 10.048, 20.018], [10.158, 6.531, 23.594], [4.912, 6.532, 23.616], [8.209, 4.932, 14.628], [7.218, 7.997, 19.086], [7.715, 1.164, 14.972], [2.457, 6.783, 18.041], [6.242, 1.513, 17.715], [10.255, 4.886, 19.312], [8.789, 3.031, 22.12], [10.158, 1.371, 19.45], [2.424, 1.282, 21.844], [10.2, 4.778, 21.642], [0.778, 5.044, 14.514], [2.427, 8.284, 21.846], [4.95, 4.785, 21.657], [1.651, 7.418, 16.008], [10.156, 10.036, 23.593], [7.671, 1.279, 21.841], [9.771, 7.016, 12.894], [10.455, 8.468, 16.492], [2.544, 5.911, 14.979], [2.838, 9.839, 18.471], [1.451, 0.717, 18.695], [6.543, 7.603, 14.552], [9.41, 6.963, 15.687], [5.183, 9.985, 15.688], [4.962, 1.363, 16.139], [9.137, 1.186, 16.018], [0.465, 5.749, 12.848], [8.201, 6.869, 14.022], [3.893, 4.384, 14.546], [1.037, 6.502, 19.606], [6.318, 2.908, 19.857], [6.471, 7.718, 17.365], [9.976, 1.823, 12.08], [4.78, 4.324, 16.35], [5.947, 4.466, 17.742], [3.632, 3.089, 16.91], [9.412, 2.912, 15.472], [9.84, 4.878, 16.008], [3.999, 7.223, 14.362], [6.001, 3.182, 15.582]]}, "structure_after_r2SCAN": {"cell_angstrom": [10.5, 10.5, 29.0], "elements": "O O O O O Si Si O O O O O O O Si O O Si O O O Si Si Si Si O O Si O O O Si O Si O O O O O O O Si O O O Si O Si O O Si Si O O Si O Si O O Si Si O O O Si O Si O O Si O Si Hf Hf Hf Hf Hf O O O O Hf O O Hf O Hf Hf Hf O O O O Hf O Hf O O O O O O O O O O O O O O O Hf Hf O Hf O Hf O O O Hf O Hf O O O O Hf O Hf O Hf Hf Hf O O O O O O O O O Hf Sn Al O O O O Sn Al Al Sn O O O O O Al O O O Sn O O", "tags": "1110111100111110000111101000101100000110110110000100000100101100011000012121212121222121221112221112222122112112122122121111221111112122122122111111111111111111111111", "positions_angstrom": [[4.72, 7.099, 11.699], [2.011, 7.968, 10.694], [2.248, 4.437, 10.061], [6.349, 4.383, 5.818], [7.038, 9.004, 9.331], [3.55, 7.303, 12.799], [3.396, 3.526, 10.778], [4.734, 4.403, 10.994], [3.03, 7.819, 6.17], [0.044, 4.913, 8.549], [10.382, 0.329, 9.947], [7.888, 3.166, 12.143], [8.456, 10.114, 11.56], [6.816, 5.296, 11.738], [2.005, 9.311, 11.719], [4.617, 9.996, 6.339], [5.6, 1.878, 5.824], [1.66, 4.864, 8.605], [2.139, 3.711, 7.573], [2.27, 6.216, 12.804], [7.296, 7.756, 11.583], [6.248, 3.736, 11.484], [2.464, 8.97, 9.449], [7.954, 4.515, 6.082], [6.168, 6.645, 11.1], [3.749, 8.804, 8.519], [10.024, 2.492, 7.504], [2.183, 3.877, 5.952], [6.402, 2.776, 10.141], [4.959, 3.397, 7.898], [3.004, 8.84, 12.879], [9.4, 3.162, 11.478], [3.728, 3.622, 5.522], [8.817, 10.15, 6.219], [9.662, 0.844, 5.487], [1.021, 2.878, 5.356], [1.15, 9.013, 8.517], [5.662, 2.966, 12.88], [6.258, 6.584, 9.466], [2.187, 6.271, 8.01], [10.373, 4.347, 11.847], [4.1, 2.845, 13.507], [5.723, 0.973, 8.297], [9.453, 8.41, 9.925], [2.632, 10.232, 10.508], [6.803, 7.678, 8.369], [1.872, 5.429, 5.543], [10.202, 9.527, 9.001], [5.679, 7.827, 7.2], [3.987, 1.481, 14.328], [5.149, 3.364, 6.27], [10.038, 2.383, 5.876], [9.385, 9.998, 7.72], [8.171, 4.303, 7.698], [5.798, 0.552, 6.715], [3.837, 2.24, 9.873], [9.48, 3.697, 8.446], [8.848, 3.365, 5.336], [0.598, 9.87, 12.278], [4.233, 8.568, 7.005], [8.036, 8.841, 10.632], [9.174, 3.09, 9.887], [7.244, 10.468, 6.335], [8.555, 5.945, 5.566], [9.135, 7.288, 6.285], [3.02, 2.993, 12.284], [5.256, 2.324, 9.075], [8.223, 7.359, 7.644], [0.26, 7.228, 6.463], [1.817, 6.752, 6.498], [8.934, 8.699, 5.484], [9.964, 0.269, 11.512], [1.008, 0.957, 23.136], [5.354, 4.589, 19.539], [3.603, 2.708, 22.051], [10.435, 7.868, 19.565], [8.851, 6.208, 22.028], [3.8, 2.61, 19.825], [2.486, 4.456, 21.756], [9.061, 6.345, 19.885], [7.731, 4.458, 21.743], [2.64, 2.149, 18.372], [4.974, 2.712, 23.525], [7.416, 9.702, 23.561], [6.268, 0.956, 23.147], [10.202, 9.973, 15.759], [3.604, 6.209, 22.048], [7.6, 2.727, 14.228], [8.849, 9.707, 22.027], [2.16, 2.705, 23.572], [3.866, 0.463, 17.742], [0.933, 4.898, 17.333], [0.94, 2.864, 19.172], [6.268, 4.457, 23.145], [10.218, 2.707, 23.503], [1.012, 4.455, 23.138], [1.383, 8.399, 18.2], [6.557, 9.558, 19.501], [3.869, 5.578, 16.567], [5.013, 0.964, 21.566], [5.013, 7.958, 21.564], [7.417, 6.208, 23.559], [2.158, 6.208, 23.565], [3.714, 9.86, 19.932], [7.732, 7.957, 21.74], [10.26, 0.961, 21.546], [8.924, 4.302, 17.717], [9.055, 1.248, 17.686], [10.261, 7.961, 21.548], [9.011, 2.757, 19.838], [3.742, 8.153, 17.558], [6.27, 7.955, 23.143], [7.542, 2.744, 18.188], [7.416, 2.709, 23.561], [1.012, 7.958, 23.136], [3.688, 5.664, 19.399], [3.601, 9.711, 22.048], [4.972, 9.711, 23.52], [6.439, 6.147, 19.781], [2.157, 9.708, 23.569], [5.212, 7.895, 15.957], [9.231, 8.015, 17.964], [5.376, 0.596, 19.461], [9.485, 9.724, 19.922], [10.219, 6.209, 23.502], [4.972, 6.209, 23.524], [8.284, 4.668, 14.57], [7.304, 7.743, 19.035], [7.835, 0.904, 14.821], [2.543, 6.49, 17.983], [6.286, 1.222, 17.62], [10.315, 4.562, 19.24], [8.849, 2.708, 22.028], [10.204, 1.054, 19.362], [2.485, 0.96, 21.753], [10.26, 4.456, 21.55], [0.846, 4.818, 14.432], [2.487, 7.961, 21.755], [5.011, 4.462, 21.565], [1.712, 7.128, 15.964], [10.216, 9.713, 23.502], [7.732, 0.957, 21.75], [9.818, 6.858, 12.885], [10.528, 8.204, 16.432], [2.613, 5.657, 14.924], [2.884, 9.558, 18.384], [1.494, 0.426, 18.593], [6.598, 7.33, 14.512], [9.48, 6.68, 15.648], [5.25, 9.746, 15.572], [4.979, 1.11, 16.062], [9.22, 0.915, 15.914], [0.526, 5.605, 12.809], [8.26, 6.605, 14.004], [3.956, 4.155, 14.505], [1.1, 6.18, 19.493], [6.386, 2.626, 19.766], [6.54, 7.502, 17.316], [9.977, 1.761, 12.092], [4.854, 4.056, 16.288], [6.025, 4.188, 17.66], [3.71, 2.807, 16.825], [9.481, 2.652, 15.407], [9.92, 4.599, 15.94], [4.033, 7.023, 14.329], [6.071, 2.901, 15.512]]}, "run_times": ["melt and quench of 2 cells with the learned potential PET-MAD, 64 runs (166 atoms): 2,218 to 4,771 s each on 4 vCPUs (AMD EPYC, Intel Xeon).", "r²SCAN relaxation, 128 runs (166 atoms): 93 to 1,556 s each on 16 vCPUs (AMD EPYC, Intel Xeon).", "HSE06 single point, 4 runs (166 atoms): 420 to 564 s each on 16 vCPUs (AMD EPYC)."]}